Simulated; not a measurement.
{"material": "amorphous SiO₂/largely crystalline HfO₂ with an oxide layer of 75% Al and 25% Te", "family": "dipole layers between amorphous silica and largely crystalline hafnia", "design": {"dopant": "Al", "codopant": "Te", "share": 25}, "added_cations_1e14_per_cm2": {"Al": 5.44, "Te": 1.81}, "method": "Learned potentials made this structure. NEP89 quenched the two films, and PET-MAD relaxed them, and then, with every mass set to 25 u, melted the middle of the stack at 5000 K, held it at 3200 K for 4.5 ps, cooled it to 1400 K in 9 ps and then to 100 K, and relaxed it. r²SCAN at 500 eV (PAW, Γ point, dipole correction) then relaxed it for up to 12 steps, towards 0.12 eV/Å. Atoms tagged 0 stayed where the potentials put them, and those tagged 2 moved as one body. The undoped stacks' and crystalline oxides' values were calculated beforehand in the DFT code, with the same PAW files. A threshold shift is the vacuum step of a blank, which is the same stack with a layer of HfO₂, less this stack's.", "check_against_measurements": "This method missed its check: for six elements, differences between mean shifts were 0.32 V off, where 0.25 was allowed and predicting no change gives 0.44. That supports a large change's direction, and not its size. The other quantities are unchecked. Measured with Al alone, in other stacks: +40 mV for each 10¹⁴/cm² (Suarez-Segovia et al., IEEE Electron Device Letters), and +0.12 V for 0.56 nm of its oxide (Zheng et al., IEEE Transactions on Electron Devices, 2022). No measured shift was compared for Te.", "limits": "There is no silicon channel, gate metal or fixed charge, and the layer was put at the interface by hand. The potentials have no explicit long-range electrostatics. PET-MAD's energies favour large dipoles more than r²SCAN's do, so it probably exaggerates differences between layers. The slab's free faces can set its gap. The melt's height is fixed by an assumed volume for each oxide, which the added thickness mostly repeats.", "note": "This is one small glass. Its step scatters from glass to glass by 0.6 to 1.2 V, depending on the layer, so only the mean of many is a prediction. A state's shares are as the DFT code divides it among the atoms, and another division would give other shares.", "zero_of_the_shifts": "The blank only adds HfO₂ to HfO₂, which should shift nothing, yet its vacuum step lies 0.26 ± 0.05 V from that of the stack with no layer, for an unknown cause. So the zero of these shifts is unsure by about that much, and those from the blank were mostly more negative than the measured ones. This layer's mean shift is negative from the blank and positive from the stack with no layer, so the calculation doesn't show which way it moves a threshold.", "threshold_shift_of_all_cells_V": {"mean": -0.056, "standard_error": 0.079, "cells": 127, "mean_from_the_stack_with_no_layer": 0.21}, "r2SCAN": {"vacuum_step_hafnia_less_silica_eV": -2.207, "slab_gap_eV": 3.104, "highest_filled_state_shares": {"O": 0.96, "Si": 0.04, "Hf": 0.0, "Al": 0.0, "Te": 0.0}, "lowest_empty_state_shares": {"O": 0.4, "Si": 0.0, "Hf": 0.12, "Al": 0.01, "Te": 0.47}, "threshold_shift_V": 0.619, "largest_force_left_eV_per_angstrom": 0.109, "dopants": {"Al": {"effective_coordination_number": 4.16, "oxygen_bond_angstrom": 1.801, "share_of_its_oxygens_on_Si": 0.32, "share_of_its_oxygens_on_Hf": 0.55}, "Te": {"effective_coordination_number": 2.97, "oxygen_bond_angstrom": 1.867, "share_of_its_oxygens_on_Si": 0.0, "share_of_its_oxygens_on_Hf": 0.5}}, "Si_O_Si_bridges": 45, "oxygens_on_one_Si": 7, "O_O_bonds": 0}, "structure_from_the_learned_potentials": {"cell_angstrom": [10.5, 10.5, 29.0], "elements": "O Si O O Si O O O O O O O Si Si O O Si Si O O Si O O O O O O Si Si O Si Si O Si Si Si O Si O O O Si Si O O O O O Si Si O O Si Si O O O O O O Si O O O O Si O O O O Si O O O O Hf O O Hf O O O O O O O Hf O O O O O O Hf O O O O Hf O O O Hf Hf O O Hf Hf O O O O O O O O Hf O Hf O Hf Hf O Hf O Hf O Hf O Hf Hf O Hf O O Hf O Hf Hf O O Hf O Hf O Al O O Te O O Al O O O O Al Al O Al O O Te Al O", "tags": "111010100010011100000100100111111011000101011111000100100001010010110010122222112211112221212122112212111122211111121222122221212111212122211211111111111111111111111", "positions_angstrom": [[2.396, 5.192, 10.642], [1.723, 7.95, 12.015], [10.265, 1.789, 11.036], [10.174, 3.996, 5.356], [6.018, 1.64, 11.828], [6.128, 1.006, 5.834], [5.638, 1.554, 10.273], [4.032, 7.667, 8.457], [0.287, 7.834, 7.672], [8.171, 8.088, 8.022], [5.429, 0.33, 12.531], [9.475, 1.37, 5.747], [5.433, 10.312, 6.728], [3.133, 4.134, 9.678], [9.762, 8.414, 9.992], [8.778, 10.125, 11.655], [9.619, 8.668, 8.422], [2.504, 10.096, 6.99], [2.319, 4.42, 5.734], [2.261, 8.677, 6.188], [0.765, 8.012, 6.128], [6.818, 7.072, 10.064], [1.303, 0.606, 6.617], [10.314, 9.224, 5.517], [6.432, 5.367, 11.978], [5.412, 8.695, 6.411], [7.575, 3.194, 5.658], [2.202, 4.982, 12.491], [6.884, 6.889, 11.66], [4.666, 4.072, 10.311], [5.51, 7.679, 14.34], [8.786, 1.133, 11.052], [10.224, 4.115, 9.939], [4.936, 7.294, 7.153], [5.095, 4.397, 11.842], [0.733, 3.114, 10.751], [6.409, 2.52, 7.96], [6.594, 1.3, 9.022], [6.242, 6.45, 7.6], [2.092, 2.82, 9.856], [8.523, 5.543, 8.58], [9.396, 8.647, 11.543], [10.264, 0.127, 6.401], [8.112, 1.146, 9.569], [1.186, 3.675, 12.209], [5.765, 7.758, 12.633], [3.874, 5.018, 12.66], [8.334, 7.508, 12.085], [9.132, 2.937, 6.065], [0.816, 5.0, 5.988], [6.099, 10.469, 8.211], [2.12, 8.054, 10.457], [6.217, 2.586, 6.335], [9.75, 4.507, 8.454], [1.554, 6.485, 12.601], [9.269, 3.171, 7.669], [0.504, 5.069, 7.586], [4.152, 6.164, 6.277], [0.719, 6.55, 5.424], [4.357, 9.223, 10.617], [3.755, 4.588, 6.507], [2.081, 4.761, 14.27], [2.544, 9.824, 8.582], [3.454, 4.271, 8.071], [0.292, 8.65, 12.338], [7.463, 6.754, 8.593], [5.451, 2.97, 12.539], [7.652, 1.822, 12.011], [3.888, 0.28, 6.587], [4.923, 3.544, 6.009], [3.303, 8.696, 9.525], [9.679, 10.195, 7.864], [1.038, 9.485, 17.943], [2.782, 2.541, 21.624], [0.056, 2.532, 21.819], [4.186, 7.782, 22.114], [2.814, 0.784, 23.575], [8.066, 0.784, 23.575], [2.911, 5.573, 15.766], [4.125, 6.961, 14.832], [0.05, 6.029, 21.823], [8.06, 4.283, 23.59], [1.447, 4.076, 19.465], [9.67, 5.948, 18.25], [2.653, 10.347, 15.395], [1.486, 7.537, 19.29], [9.433, 4.279, 22.114], [2.81, 4.281, 23.584], [0.375, 0.778, 23.634], [6.805, 6.25, 17.758], [2.773, 6.027, 21.627], [9.241, 4.258, 20.02], [8.023, 6.027, 21.629], [8.017, 6.131, 19.532], [8.033, 2.543, 21.628], [0.057, 9.527, 21.815], [6.73, 0.853, 19.447], [3.964, 4.261, 19.898], [1.524, 2.532, 23.206], [8.063, 7.78, 23.579], [3.905, 7.769, 20.019], [5.621, 7.787, 23.644], [5.306, 7.759, 18.476], [0.074, 0.779, 18.164], [4.159, 6.134, 18.086], [1.916, 1.9, 17.524], [4.186, 4.283, 22.114], [6.775, 2.535, 23.211], [5.302, 9.532, 21.822], [0.133, 0.903, 16.024], [9.228, 0.873, 19.92], [6.78, 7.194, 15.139], [9.15, 7.919, 19.943], [4.416, 2.432, 18.26], [4.034, 9.392, 18.058], [0.371, 7.78, 23.639], [5.294, 4.271, 18.093], [5.626, 0.783, 23.636], [9.438, 7.778, 22.111], [5.619, 4.283, 23.643], [7.949, 9.553, 19.531], [4.192, 0.785, 22.11], [2.811, 7.78, 23.581], [6.77, 6.032, 23.214], [5.307, 2.536, 21.821], [7.882, 2.681, 19.502], [5.299, 6.035, 21.828], [2.491, 9.442, 19.479], [2.78, 9.531, 21.626], [2.641, 5.88, 19.433], [0.539, 7.488, 17.415], [9.595, 2.902, 17.906], [1.523, 9.528, 23.206], [1.588, 5.63, 17.453], [8.032, 9.53, 21.627], [2.762, 2.417, 19.485], [0.369, 4.279, 23.64], [9.443, 0.78, 22.109], [6.773, 9.532, 23.208], [3.93, 0.645, 19.945], [6.989, 3.077, 17.653], [1.519, 6.027, 23.21], [6.664, 7.804, 19.887], [5.221, 0.584, 18.178], [1.433, 0.797, 19.712], [4.581, 9.318, 12.35], [4.362, 4.339, 16.321], [4.846, 9.171, 14.41], [1.838, 1.502, 15.607], [1.91, 7.664, 15.865], [8.225, 2.029, 15.407], [7.877, 6.375, 16.262], [6.739, 4.41, 19.72], [7.676, 9.906, 15.012], [2.867, 8.752, 12.954], [9.053, 7.746, 16.515], [8.363, 3.299, 16.547], [10.426, 4.395, 18.638], [8.946, 10.116, 17.785], [3.043, 8.68, 14.835], [6.656, 9.203, 17.715], [5.662, 0.945, 16.284], [6.774, 1.037, 14.77], [8.08, 9.228, 16.544], [8.509, 4.85, 15.899]]}, "structure_after_r2SCAN": {"cell_angstrom": [10.5, 10.5, 29.0], "elements": "O Si O O Si O O O O O O O Si Si O O Si Si O O Si O O O O O O Si Si O Si Si O Si Si Si O Si O O O Si Si O O O O O Si Si O O Si Si O O O O O O Si O O O O Si O O O O Si O O O O Hf O O Hf O O O O O O O Hf O O O O O O Hf O O O O Hf O O O Hf Hf O O Hf Hf O O O O O O O O Hf O Hf O Hf Hf O Hf O Hf O Hf O Hf Hf O Hf O O Hf O Hf Hf O O Hf O Hf O Al O O Te O O Al O O O O Al Al O Al O O Te Al O", "tags": "111010100010011100000100100111111011000101011111000100100001010010110010122222112211112221212122112212111122211111121222122221212111212122211211111111111111111111111", "positions_angstrom": [[2.443, 5.213, 10.632], [1.788, 7.984, 12.019], [10.301, 1.804, 11.01], [10.174, 3.996, 5.356], [6.036, 1.704, 11.784], [6.128, 1.006, 5.834], [5.626, 1.613, 10.245], [4.032, 7.667, 8.457], [0.287, 7.834, 7.672], [8.171, 8.088, 8.022], [5.466, 0.394, 12.49], [9.475, 1.37, 5.747], [5.433, 10.312, 6.728], [3.177, 4.142, 9.671], [9.799, 8.461, 9.995], [8.824, 10.168, 11.672], [9.619, 8.668, 8.422], [2.504, 10.096, 6.99], [2.319, 4.42, 5.734], [2.261, 8.677, 6.188], [0.765, 8.012, 6.128], [6.844, 7.092, 10.055], [1.303, 0.606, 6.617], [10.314, 9.224, 5.517], [6.53, 5.384, 11.978], [5.412, 8.695, 6.411], [7.575, 3.194, 5.658], [2.263, 5.015, 12.439], [6.986, 6.901, 11.63], [4.718, 4.134, 10.293], [5.701, 7.734, 14.223], [8.82, 1.154, 11.008], [10.249, 4.132, 9.937], [4.936, 7.294, 7.153], [5.164, 4.46, 11.818], [0.763, 3.132, 10.737], [6.409, 2.52, 7.96], [6.594, 1.3, 9.022], [6.242, 6.45, 7.6], [2.138, 2.836, 9.87], [8.523, 5.543, 8.58], [9.465, 8.695, 11.547], [10.264, 0.127, 6.401], [8.115, 1.115, 9.548], [1.229, 3.709, 12.189], [5.87, 7.802, 12.531], [3.946, 5.113, 12.616], [8.43, 7.519, 12.068], [9.132, 2.937, 6.065], [0.816, 5.0, 5.988], [6.099, 10.469, 8.211], [2.161, 8.062, 10.46], [6.217, 2.586, 6.335], [9.75, 4.507, 8.454], [1.62, 6.516, 12.605], [9.269, 3.171, 7.669], [0.504, 5.069, 7.586], [4.152, 6.164, 6.277], [0.719, 6.55, 5.424], [4.395, 9.263, 10.571], [3.755, 4.588, 6.507], [2.194, 4.733, 14.226], [2.544, 9.824, 8.582], [3.454, 4.271, 8.071], [0.361, 8.701, 12.353], [7.463, 6.754, 8.593], [5.478, 3.025, 12.522], [7.679, 1.901, 11.917], [3.888, 0.28, 6.587], [4.923, 3.544, 6.009], [3.325, 8.713, 9.51], [9.679, 10.195, 7.864], [1.349, 9.554, 17.736], [3.234, 2.626, 21.32], [0.508, 2.618, 21.515], [4.638, 7.867, 21.81], [3.266, 0.869, 23.271], [8.518, 0.87, 23.272], [3.148, 5.583, 15.619], [4.356, 6.987, 14.748], [0.502, 6.114, 21.519], [8.512, 4.368, 23.286], [1.866, 4.131, 19.252], [9.973, 6.016, 17.961], [2.928, 10.393, 15.319], [1.902, 7.608, 19.05], [9.885, 4.364, 21.811], [3.262, 4.366, 23.281], [0.828, 0.863, 23.33], [7.132, 6.278, 17.484], [3.226, 6.112, 21.323], [9.697, 4.341, 19.72], [8.476, 6.112, 21.325], [8.379, 6.188, 19.247], [8.485, 2.628, 21.325], [0.509, 9.612, 21.512], [7.168, 0.949, 19.166], [4.406, 4.37, 19.6], [1.976, 2.617, 22.903], [8.515, 7.865, 23.276], [4.337, 7.846, 19.732], [6.074, 7.872, 23.34], [5.681, 7.824, 18.182], [0.473, 0.884, 17.864], [4.476, 6.232, 17.765], [2.338, 2.033, 17.215], [4.638, 4.368, 21.81], [7.227, 2.62, 22.907], [5.755, 9.617, 21.519], [0.516, 1.072, 15.74], [9.674, 0.951, 19.623], [7.02, 7.294, 14.964], [9.598, 8.019, 19.598], [4.872, 2.5, 18.029], [4.404, 9.457, 17.767], [0.824, 7.866, 23.335], [5.688, 4.356, 17.782], [6.078, 0.868, 23.333], [9.89, 7.863, 21.808], [6.071, 4.368, 23.339], [8.376, 9.641, 19.226], [4.644, 0.87, 21.807], [3.263, 7.865, 23.278], [7.222, 6.118, 22.911], [5.759, 2.621, 21.518], [8.325, 2.787, 19.193], [5.752, 6.12, 21.524], [2.886, 9.526, 19.194], [3.233, 9.616, 21.322], [3.036, 5.939, 19.184], [0.792, 7.575, 17.265], [10.016, 3.025, 17.593], [1.975, 9.613, 22.903], [1.814, 5.609, 17.3], [8.485, 9.616, 21.323], [3.185, 2.501, 19.189], [0.821, 4.364, 23.337], [9.895, 0.865, 21.805], [7.225, 9.617, 22.905], [4.351, 0.708, 19.662], [7.416, 3.221, 17.356], [1.971, 6.112, 22.907], [7.08, 7.876, 19.577], [5.639, 0.641, 17.932], [1.87, 0.893, 19.396], [4.672, 9.359, 12.28], [4.606, 4.336, 16.104], [5.025, 9.209, 14.32], [2.232, 1.6, 15.32], [2.14, 7.684, 15.745], [8.611, 2.088, 15.157], [8.202, 6.462, 15.985], [7.157, 4.476, 19.468], [7.976, 9.998, 14.732], [2.973, 8.779, 12.919], [9.344, 7.847, 16.276], [8.787, 3.416, 16.231], [10.9, 4.519, 18.299], [9.308, 10.261, 17.461], [3.257, 8.725, 14.76], [7.027, 9.306, 17.461], [6.054, 1.059, 16.059], [7.131, 1.158, 14.537], [8.416, 9.347, 16.26], [8.848, 4.963, 15.557]]}, "run_times": ["melt and quench of 2 cells with the learned potential PET-MAD, 64 runs (165 atoms): 1,908 to 4,987 s each on 4 vCPUs (AMD EPYC, Intel Xeon).", "r²SCAN relaxation, 128 runs (165 atoms): 108 to 736 s each on 16 vCPUs (AMD EPYC, Intel Xeon).", "HSE06 single point, 4 runs (165 atoms): 373 to 729 s each on 16 vCPUs (AMD EPYC, Intel Xeon)."]}